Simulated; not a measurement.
{"material": "ZrVSi on diamond(110)", "family": "contacts to diamond", "design": {"semiconductor": "diamond", "face": "(110)", "contact": "ZrVSi", "termination": null}, "name": "ZrVSi on diamond(110)", "semiconductor": "diamond", "semiconductor_face": "(110)", "contact": "ZrVSi", "contact_structure": "relaxed from COD 9008332", "contact_space_group": "P4/nmm", "spin": "none, so any magnetic order is left out", "terminating_element": null, "segregated_element": null, "method": "Periodic cells of alternating semiconductor and contact, each with two interfaces and its own orientation of the contact, which takes the strain. The learned potential PET-MAD chose each cell's endings and arrangement. Our DFT code then relaxed all but the semiconductor's middle in r²SCAN (PAW, 480 eV). A barrier joins r²SCAN's Fermi level to the bulk's HSE06 band edges through the electrostatic potential in that middle, with spin–orbit coupling in the valence edge. It and the interface energy are means of the cell's two interfaces. The interface energy is against the bulk semiconductor and the strained contact, whose strain energy is the learned potential's, at the chemical potentials given, which are in the middle of any range that is left free, and against the pure element for any added atoms. That with no reservoir has each cell at the potentials that favour it least, of those that the two crystals allow. A relaxation has settled once its forces are under 0.12 eV/Å and the next step promises under 0.03 eV, or once they are under 0.35 eV/Å and two steps have gained under 0.03 eV.", "check_against_measurements": {"summary": "This method failed its comparison with measurements on such contacts. Against published hole barriers of 38 contacts on bare or terminated diamond, it was 0.62 eV off (root mean square), and 0.31 eV too high on average. The difference between two contacts or terminations was 0.66 eV off, which ties with the 0.67 eV of predicting none. Compounds and interface energies are unchecked. That comparison came before terminated faces were made to keep their order, and a rerun of most of those cases was no better. The calculated gap is 5.30 eV, against a measured 5.47 (as quoted by Baumann and Nemanich, Journal of Applied Physics 83, 2072, 1998). So these values are this method's, and aren't known to be a real contact's.", "properties": {}}, "notes": ["every interface is clean and at 0 K; the search lets the outer 3 to 4 Å of each crystal mix, which for a reactive metal can take up most or all of the contact, as that may be only 11 Å thick", "the search is short and can miss the lowest arrangement, and the barriers have no image lowering or band bending", "the k-mesh is shifted to leave out the zone's centre, so states at a band's very edge aren't sampled; a negative barrier means that the Fermi level lies in the band, and its size is rough", "VASP supplied the band edges' small steps from the k-mesh to the true extrema, and the spin–orbit shift"], "electron_barrier_eV": 4.04, "hole_barrier_eV": 1.25, "hse06_band_gap_eV": 5.3, "interface_energy_J_per_m2": 3.22, "interface_energy_with_no_reservoir_J_per_m2": 4.67, "values_are": "means over the cells", "cells_without_a_result": 0, "barrier_standard_error_eV": 0.13, "barrier_standard_error_is": "from these cells' scatter", "chemical_potentials_against_the_elements_eV": {"C": 0.0, "Zr": -0.81, "V": -0.81, "Si": -0.81}, "cells": [{"contact_face": "(001)", "contact_strains_percent": [2.7, -3.2], "area_angstrom2": 53.8, "formula": "C156Si24V16Zr24", "electron_barrier_eV": 3.91, "hole_barrier_eV": 1.39, "interface_energy_J_per_m2": 3.05, "k_mesh": [4, 4, 1], "largest_force_eV_per_angstrom": 0.25, "relaxation_settled": true, "thickest_mixed_layer_angstrom": 0.0, "contact_atoms": 64, "contact_atoms_over_3.6_angstrom_from_the_semiconductors": 48, "structure_from_the_learned_potential": {"lattice_angstrom": [[0.0, 7.121, 0.0], [-7.553, 0.0, 0.0], [-1.891, 1.784, 36.014]], "species": ["Zr", "Zr", "Zr", "Zr", "Zr", "Zr", "Zr", "Zr", "Si", "Si", "Si", "Si", "C", "C", "C", "C", "C", "C", "C", "C", "C", "C", "C", "C", "C", "C", "C", "C", "C", "C", "C", "C", "C", "C", "C", "C", "C", "C", "C", "C", "C", "C", "C", "C", "C", "C", "C", "C", "C", "C", "C", "C", "C", "C", "C", "C", "C", "C", "C", "C", "C", "C", "C", "C", "C", "C", "C", "C", "C", "C", "C", "C", "C", "C", "C", "C", "C", "C", "C", "C", "C", "C", "C", "C", "C", "C", "C", "C", "C", "C", "C", "C", "C", "C", "C", "C", "C", "C", "C", "C", "C", "C", "C", "C", "C", "C", "C", "C", "C", "C", "C", "C", "C", "C", "C", "C", "C", "C", "C", "C", "C", "C", "C", "C", "C", "C", "C", "C", "C", "C", "C", "C", "C", "C", "C", "C", "C", "C", "C", "C", "C", "C", "C", "C", "C", "C", "C", "C", "C", "C", "C", "C", "C", "C", "C", "C", "C", "C", "C", "C", "C", "C", "C", "C", "C", "C", "C", "C", "Si", "Si", "Si", "Si", "Zr", "Zr", "Zr", "Zr", "Zr", "Zr", "Zr", "Zr", "Si", "Si", "Si", "Si", "V", "V", "V", "V", "V", "V", "V", "V", "Si", "Si", "Si", "Si", "Zr", "Zr", "Zr", "Zr", "Zr", "Zr", "Zr", "Zr", "Si", "Si", "Si", "Si", "V", "V", "V", "V", "V", "V", "V", "V", "Si", "Si", "Si", "Si"], "cartesian_positions_angstrom": [[-5.67, 2.219, -12.388], [-1.893, 5.78, -12.388], [-5.67, 5.78, -12.388], [-1.893, 2.219, -12.388], [-0.007, 0.481, -10.378], [-0.007, 4.042, -10.377], [-3.781, 3.96, -10.383], [-3.781, 0.399, -10.383], [-5.67, 2.22, -9.623], [-1.897, 5.782, -9.622], [-5.67, 5.78, -9.622], [-1.898, 2.222, -9.622], [-2.512, 3.542, -8.165], [-1.268, 0.913, -8.166], [-1.272, 4.472, -8.163], [-6.289, 0.908, -8.168], [-5.047, 7.1, -8.165], [-6.287, 4.467, -8.166], [-2.507, 7.102, -8.166], [-5.048, 3.538, -8.168], [-7.555, 0.08, -8.149], [-3.782, 4.366, -8.154], [-0.003, 3.645, -8.149], [-3.778, 0.804, -8.154], [-0.004, 2.684, -6.951], [-7.548, 6.251, -6.943], [-3.781, 5.317, -6.946], [-3.78, 1.747, -6.94], [-2.526, 2.646, -6.913], [-1.263, 1.802, -6.914], [-5.044, 6.201, -6.917], [-6.301, 5.352, -6.914], [-1.248, 5.362, -6.912], [-6.293, 1.806, -6.924], [-2.516, 6.201, -6.917], [-5.029, 2.646, -6.916], [-1.259, 0.892, -5.661], [-2.52, 3.558, -5.66], [-1.258, 4.454, -5.658], [-5.029, 3.556, -5.665], [-2.525, 7.121, -5.667], [-5.036, -0.006, -5.67], [-7.558, 3.563, -5.67], [-6.297, 4.447, -5.656], [-7.553, 0.009, -5.664], [-3.776, 4.443, -5.662], [-6.296, 0.895, -5.67], [-3.783, 0.882, -5.652], [-5.047, 2.673, -4.402], [-2.518, 2.67, -4.402], [-2.517, 6.236, -4.406], [-3.783, 1.788, -4.402], [-3.774, 5.343, -4.406], [-7.552, 6.236, -4.405], [-5.034, 6.235, -4.406], [-1.259, 5.347, -4.4], [-1.257, 1.785, -4.401], [0.003, 2.676, -4.405], [-6.292, 5.346, -4.401], [-6.298, 1.777, -4.405], [0.0, 0.0, -3.147], [-1.259, 4.451, -3.147], [0.0, 3.561, -3.147], [-1.259, 0.89, -3.147], [-5.036, 0.0, -3.147], [-6.294, 4.451, -3.147], [-5.036, 3.561, -3.147], [-6.294, 0.89, -3.147], [-2.518, 0.0, -3.147], [-3.777, 4.451, -3.147], [-2.518, 3.561, -3.147], [-3.777, 0.89, -3.147], [-6.294, 1.78, -1.888], [0.0, 6.231, -1.888], [-6.294, 5.341, -1.888], [0.0, 2.67, -1.888], [-3.777, 1.78, -1.888], [-5.036, 6.231, -1.888], [-3.777, 5.341, -1.888], [-5.036, 2.67, -1.888], [-1.259, 1.78, -1.888], [-2.518, 6.231, -1.888], [-1.259, 5.341, -1.888], [-2.518, 2.67, -1.888], [-5.036, 3.561, -0.629], [-6.294, 0.89, -0.629], [-5.036, 0.0, -0.629], [-6.294, 4.451, -0.629], [-2.518, 3.561, -0.629], [-3.777, 0.89, -0.629], [-2.518, 0.0, -0.629], [-3.777, 4.451, -0.629], [0.0, 3.561, -0.629], [-1.259, 0.89, -0.629], [0.0, 0.0, -0.629], [-1.259, 4.451, -0.629], [-3.777, 5.341, 0.629], [-5.036, 2.67, 0.629], [-3.777, 1.78, 0.629], [-5.036, 6.231, 0.629], [-1.259, 5.341, 0.629], [-2.518, 2.67, 0.629], [-1.259, 1.78, 0.629], [-2.518, 6.231, 0.629], [-6.294, 5.341, 0.629], [-7.553, 2.67, 0.629], [-6.294, 1.78, 0.629], [-7.553, 6.231, 0.629], [-2.518, 0.0, 1.888], [-3.777, 4.451, 1.888], [-2.518, 3.561, 1.888], [-3.777, 0.89, 1.888], [0.0, 0.0, 1.888], [-1.259, 4.451, 1.888], [0.0, 3.561, 1.888], [-1.259, 0.89, 1.888], [-5.036, 0.0, 1.888], [-6.294, 4.451, 1.888], [-5.036, 3.561, 1.888], [-6.294, 0.89, 1.888], [-1.259, 1.78, 3.147], [-2.518, 6.231, 3.147], [-1.259, 5.341, 3.147], [-2.518, 2.67, 3.147], [-6.294, 1.78, 3.147], [-7.553, 6.231, 3.147], [-6.294, 5.341, 3.147], [-7.553, 2.67, 3.147], [-3.777, 1.78, 3.147], [-5.036, 6.231, 3.147], [-3.777, 5.341, 3.147], [-5.036, 2.67, 3.147], [-3.776, 4.444, 4.402], [-3.776, 0.883, 4.4], [-7.554, 0.006, 4.401], [-7.558, 3.564, 4.407], [-5.036, 0.001, 4.404], [-2.52, 3.559, 4.405], [-1.256, 4.457, 4.408], [-1.258, 0.891, 4.405], [-6.302, 0.896, 4.407], [-2.522, -0.006, 4.409], [-6.303, 4.451, 4.404], [-5.034, 3.559, 4.405], [-5.036, 6.212, 5.658], [-2.522, 2.654, 5.66], [-2.526, 6.206, 5.659], [-6.296, 1.804, 5.659], [-6.296, 5.363, 5.656], [-1.26, 5.37, 5.661], [-1.262, 1.806, 5.656], [-5.033, 2.648, 5.661], [-3.783, 5.317, 5.684], [-0.001, 2.691, 5.688], [-3.774, 1.755, 5.685], [-7.552, 6.255, 5.684], [-3.774, 0.806, 6.897], [-3.778, 4.364, 6.894], [-0.001, 3.642, 6.897], [-7.554, 0.083, 6.896], [-5.044, 7.103, 6.911], [-6.291, 4.475, 6.91], [-6.286, 0.911, 6.909], [-5.05, 3.543, 6.912], [-2.509, 3.542, 6.913], [-2.51, 7.097, 6.909], [-1.269, 0.909, 6.907], [-1.267, 4.472, 6.911], [-1.894, 2.218, 8.368], [-1.895, 5.778, 8.369], [-5.673, 5.78, 8.369], [-5.673, 2.219, 8.369], [-3.782, 0.396, 9.124], [-3.783, 3.957, 9.123], [-0.004, 4.038, 9.127], [-0.004, 0.477, 9.126], [-1.895, 2.218, 11.136], [-5.672, 5.779, 11.135], [-5.672, 2.218, 11.135], [-1.895, 5.778, 11.136], [-0.008, 3.995, 11.983], [-3.784, 4.0, 11.981], [-0.008, 0.434, 11.983], [-3.784, 0.44, 11.981], [-1.899, 3.998, 13.729], [-5.675, 3.999, 13.729], [-1.899, 0.438, 13.729], [-5.675, 0.438, 13.729], [-0.009, 2.218, 13.781], [-3.786, 2.218, 13.78], [-0.009, 5.778, 13.781], [-3.786, 5.778, 13.78], [-1.895, 2.217, 15.536], [-5.672, 2.218, 15.536], [-1.895, 5.778, 15.536], [-5.672, 5.778, 15.536], [-0.006, 3.999, 16.35], [-3.783, 3.999, 16.35], [-0.006, 0.439, 16.35], [-3.783, 0.439, 16.35], [-1.896, 2.221, 18.412], [-5.673, 2.221, 18.412], [-1.896, 5.781, 18.412], [-5.673, 5.781, 18.412], [-0.009, 4.001, 19.226], [-3.785, 4.001, 19.226], [-0.009, 0.44, 19.226], [-3.785, 0.44, 19.226], [-1.9, 4.002, 20.979], [-5.676, 4.002, 20.979], [-1.9, 0.441, 20.979], [-5.676, 0.441, 20.979], [-0.01, 2.221, 21.03], [-3.787, 2.221, 21.03], [-0.01, 5.782, 21.03], [-3.787, 5.781, 21.03], [-1.896, 2.218, 22.779], [-5.672, 2.224, 22.779], [-1.896, 5.779, 22.779], [-5.672, 5.784, 22.779]]}, "structure_relaxed_in_r2scan": {"lattice_angstrom": [[0.0, 7.121, 0.0], [-7.553, 0.0, 0.0], [-1.886, 1.78, 35.898]], "species": ["Zr", "Zr", "Zr", "Zr", "Zr", "Zr", "Zr", "Zr", "Si", "Si", "Si", "Si", "C", "C", "C", "C", "C", "C", "C", "C", "C", "C", "C", "C", "C", "C", "C", "C", "C", "C", "C", "C", "C", "C", "C", "C", "C", "C", "C", "C", "C", "C", "C", "C", "C", "C", "C", "C", "C", "C", "C", "C", "C", "C", "C", "C", "C", "C", "C", "C", "C", "C", "C", "C", "C", "C", "C", "C", "C", "C", "C", "C", "C", "C", "C", "C", "C", "C", "C", "C", "C", "C", "C", "C", "C", "C", "C", "C", "C", "C", "C", "C", "C", "C", "C", "C", "C", "C", "C", "C", "C", "C", "C", "C", "C", "C", "C", "C", "C", "C", "C", "C", "C", "C", "C", "C", "C", "C", "C", "C", "C", "C", "C", "C", "C", "C", "C", "C", "C", "C", "C", "C", "C", "C", "C", "C", "C", "C", "C", "C", "C", "C", "C", "C", "C", "C", "C", "C", "C", "C", "C", "C", "C", "C", "C", "C", "C", "C", "C", "C", "C", "C", "C", "C", "C", "C", "C", "C", "Si", "Si", "Si", "Si", "Zr", "Zr", "Zr", "Zr", "Zr", "Zr", "Zr", "Zr", "Si", "Si", "Si", "Si", "V", "V", "V", "V", "V", "V", "V", "V", "Si", "Si", "Si", "Si", "Zr", "Zr", "Zr", "Zr", "Zr", "Zr", "Zr", "Zr", "Si", "Si", "Si", "Si", "V", "V", "V", "V", "V", "V", "V", "V", "Si", "Si", "Si", "Si"], "cartesian_positions_angstrom": [[-5.665, 2.226, -12.344], [-1.888, 5.786, -12.344], [-5.665, 5.787, -12.344], [-1.888, 2.225, -12.344], [0.001, 0.498, -10.342], [0.001, 4.058, -10.342], [-3.775, 3.954, -10.34], [-3.775, 0.393, -10.34], [-5.664, 2.226, -9.616], [-1.887, 5.786, -9.619], [-5.664, 5.786, -9.616], [-1.886, 2.225, -9.619], [-2.497, 3.54, -8.164], [-1.276, 0.908, -8.16], [-1.278, 4.468, -8.164], [-6.274, 0.899, -8.163], [-5.047, 7.103, -8.159], [-6.273, 4.461, -8.163], [-2.495, 7.101, -8.162], [-5.045, 3.543, -8.16], [-7.554, 0.071, -8.153], [-3.769, 4.379, -8.147], [-0.002, 3.634, -8.152], [-3.77, 0.816, -8.148], [0.003, 2.685, -6.942], [-7.552, 6.248, -6.939], [-3.775, 5.326, -6.936], [-3.773, 1.762, -6.936], [-2.52, 2.652, -6.922], [-1.258, 1.8, -6.916], [-5.033, 6.212, -6.917], [-6.295, 5.357, -6.924], [-1.258, 5.359, -6.92], [-6.294, 1.795, -6.924], [-2.52, 6.213, -6.919], [-5.032, 2.648, -6.92], [-1.254, 0.888, -5.663], [-2.52, 3.557, -5.666], [-1.254, 4.449, -5.666], [-5.033, 3.559, -5.668], [-2.521, 7.117, -5.662], [-5.033, -0.004, -5.661], [-7.552, 3.564, -5.666], [-6.298, 4.45, -5.669], [-7.551, 0.006, -5.662], [-3.776, 4.444, -5.662], [-6.297, 0.89, -5.671], [-3.778, 0.884, -5.658], [-5.039, 2.67, -4.407], [-2.517, 2.668, -4.404], [-2.517, 6.225, -4.401], [-3.78, 1.782, -4.403], [-3.778, 5.34, -4.405], [-7.552, 6.23, -4.408], [-5.038, 6.226, -4.403], [-1.256, 5.338, -4.408], [-1.256, 1.782, -4.406], [0.004, 2.671, -4.409], [-6.296, 5.337, -4.409], [-6.294, 1.775, -4.409], [0.0, 0.0, -3.147], [-1.259, 4.451, -3.147], [0.0, 3.561, -3.147], [-1.259, 0.89, -3.147], [-5.036, 0.0, -3.147], [-6.294, 4.451, -3.147], [-5.036, 3.561, -3.147], [-6.294, 0.89, -3.147], [-2.518, 0.0, -3.147], [-3.777, 4.451, -3.147], [-2.518, 3.561, -3.147], [-3.777, 0.89, -3.147], [-6.294, 1.78, -1.888], [0.0, 6.231, -1.888], [-6.294, 5.341, -1.888], [0.0, 2.67, -1.888], [-3.777, 1.78, -1.888], [-5.036, 6.231, -1.888], [-3.777, 5.341, -1.888], [-5.036, 2.67, -1.888], [-1.259, 1.78, -1.888], [-2.518, 6.231, -1.888], [-1.259, 5.341, -1.888], [-2.518, 2.67, -1.888], [-5.036, 3.561, -0.629], [-6.294, 0.89, -0.629], [-5.036, 0.0, -0.629], [-6.294, 4.451, -0.629], [-2.518, 3.561, -0.629], [-3.777, 0.89, -0.629], [-2.518, 0.0, -0.629], [-3.777, 4.451, -0.629], [0.0, 3.561, -0.629], [-1.259, 0.89, -0.629], [0.0, 0.0, -0.629], [-1.259, 4.451, -0.629], [-3.777, 5.341, 0.629], [-5.036, 2.67, 0.629], [-3.777, 1.78, 0.629], [-5.036, 6.231, 0.629], [-1.259, 5.341, 0.629], [-2.518, 2.67, 0.629], [-1.259, 1.78, 0.629], [-2.518, 6.231, 0.629], [-6.294, 5.341, 0.629], [-7.553, 2.67, 0.629], [-6.294, 1.78, 0.629], [-7.553, 6.231, 0.629], [-2.518, 0.0, 1.888], [-3.777, 4.451, 1.888], [-2.518, 3.561, 1.888], [-3.777, 0.89, 1.888], [0.0, 0.0, 1.888], [-1.259, 4.451, 1.888], [0.0, 3.561, 1.888], [-1.259, 0.89, 1.888], [-5.036, 0.0, 1.888], [-6.294, 4.451, 1.888], [-5.036, 3.561, 1.888], [-6.294, 0.89, 1.888], [-1.259, 1.78, 3.147], [-2.518, 6.231, 3.147], [-1.259, 5.341, 3.147], [-2.518, 2.67, 3.147], [-6.294, 1.78, 3.147], [-7.553, 6.231, 3.147], [-6.294, 5.341, 3.147], [-7.553, 2.67, 3.147], [-3.777, 1.78, 3.147], [-5.036, 6.231, 3.147], [-3.777, 5.341, 3.147], [-5.036, 2.67, 3.147], [-3.777, 4.446, 4.403], [-3.779, 0.885, 4.404], [-7.551, 0.004, 4.405], [-7.552, 3.566, 4.404], [-5.032, -0.003, 4.409], [-2.522, 3.558, 4.407], [-1.256, 4.45, 4.406], [-1.252, 0.891, 4.408], [-6.296, 0.891, 4.407], [-2.52, 0.002, 4.404], [-6.298, 4.455, 4.408], [-5.034, 3.562, 4.405], [-5.031, 6.21, 5.662], [-2.524, 2.652, 5.664], [-2.52, 6.217, 5.662], [-6.294, 1.799, 5.663], [-6.297, 5.36, 5.665], [-1.259, 5.361, 5.657], [-1.258, 1.802, 5.66], [-5.032, 2.652, 5.656], [-3.774, 5.322, 5.681], [0.001, 2.688, 5.681], [-3.779, 1.761, 5.68], [-7.555, 6.247, 5.681], [-3.778, 0.816, 6.892], [-3.779, 4.378, 6.893], [-0.003, 3.635, 6.891], [-7.556, 0.073, 6.891], [-5.056, 7.105, 6.902], [-6.277, 4.465, 6.904], [-6.279, 0.907, 6.905], [-5.054, 3.542, 6.9], [-2.501, 3.547, 6.904], [-2.5, 7.108, 6.905], [-1.277, 0.911, 6.902], [-1.278, 4.472, 6.901], [-1.89, 2.227, 8.359], [-1.89, 5.787, 8.359], [-5.667, 5.786, 8.358], [-5.667, 2.226, 8.359], [-3.779, 0.393, 9.082], [-3.779, 3.954, 9.082], [-0.002, 4.059, 9.082], [-0.002, 0.498, 9.082], [-1.889, 2.226, 11.085], [-5.666, 5.786, 11.085], [-5.665, 2.225, 11.085], [-1.889, 5.787, 11.085], [-0.001, 4.005, 11.949], [-3.777, 4.007, 11.949], [-0.001, 0.444, 11.949], [-3.777, 0.447, 11.949], [-1.889, 4.006, 13.656], [-5.665, 4.006, 13.656], [-1.889, 0.445, 13.656], [-5.665, 0.445, 13.656], [-0.0, 2.225, 13.751], [-3.777, 2.226, 13.751], [-0.0, 5.785, 13.751], [-3.777, 5.787, 13.751], [-1.888, 2.225, 15.47], [-5.665, 2.226, 15.47], [-1.888, 5.785, 15.47], [-5.665, 5.787, 15.47], [0.0, 4.006, 16.302], [-3.776, 4.006, 16.302], [0.0, 0.445, 16.302], [-3.776, 0.445, 16.302], [-1.887, 2.225, 18.337], [-5.664, 2.225, 18.337], [-1.887, 5.786, 18.337], [-5.664, 5.786, 18.337], [0.001, 4.005, 19.169], [-3.775, 4.006, 19.169], [0.001, 0.444, 19.169], [-3.775, 0.446, 19.169], [-1.886, 4.005, 20.888], [-5.663, 4.006, 20.888], [-1.886, 0.444, 20.888], [-5.663, 0.446, 20.888], [0.002, 2.225, 20.983], [-3.775, 2.225, 20.983], [0.002, 5.786, 20.983], [-3.775, 5.786, 20.983], [-1.886, 2.224, 22.69], [-5.663, 2.226, 22.69], [-1.886, 5.784, 22.69], [-5.663, 5.787, 22.69]]}}, {"contact_face": "(001)", "contact_strains_percent": [2.7, -3.2], "area_angstrom2": 53.8, "formula": "C157Si16V24Zr16", "electron_barrier_eV": 4.18, "hole_barrier_eV": 1.12, "interface_energy_J_per_m2": 3.39, "k_mesh": [6, 4, 1], "largest_force_eV_per_angstrom": 0.247, "relaxation_settled": true, "thickest_mixed_layer_angstrom": 0.6, "contact_atoms": 56, "contact_atoms_over_3.6_angstrom_from_the_semiconductors": 33, "structure_from_the_learned_potential": {"lattice_angstrom": [[5.035, 0.0, 0.0], [0.0, 10.682, 0.0], [2.305, 3.495, 33.062]], "species": ["Zr", "Zr", "Zr", "Zr", "Si", "Si", "Si", "Si", "V", "V", "V", "V", "V", "V", "V", "V", "C", "C", "C", "C", "C", "C", "C", "C", "C", "C", "C", "C", "C", "C", "C", "C", "C", "C", "C", "C", "C", "C", "C", "C", "C", "C", "C", "C", "C", "C", "C", "C", "C", "C", "C", "C", "C", "C", "C", "C", "C", "C", "C", "C", "C", "C", "C", "C", "C", "C", "C", "C", "C", "C", "C", "C", "C", "C", "C", "C", "C", "C", "C", "C", "C", "C", "C", "C", "C", "C", "C", "C", "C", "C", "C", "C", "C", "C", "C", "C", "C", "C", "C", "C", "C", "C", "C", "C", "C", "C", "C", "C", "C", "C", "C", "C", "C", "C", "C", "C", "C", "C", "C", "C", "C", "C", "C", "C", "C", "C", "C", "C", "C", "C", "C", "C", "C", "C", "C", "C", "C", "C", "C", "C", "C", "C", "C", "C", "C", "C", "C", "C", "C", "C", "C", "C", "C", "C", "C", "C", "C", "C", "C", "C", "C", "C", "C", "C", "C", "C", "C", "C", "C", "C", "C", "C", "V", "V", "V", "V", "V", "V", "V", "V", "C", "Si", "Si", "Si", "Si", "Zr", "Zr", "Zr", "Zr", "Zr", "Zr", "Zr", "Zr", "Si", "Si", "Si", "Si", "V", "V", "V", "V", "V", "V", "V", "V", "Si", "Si", "Si", "Si", "Zr", "Zr", "Zr", "Zr"], "cartesian_positions_angstrom": [[1.466, 5.218, -12.53], [4.027, 7.888, -12.46], [3.862, 2.515, -12.453], [1.342, 10.553, -12.387], [3.987, 5.187, -11.862], [1.515, 7.905, -11.689], [1.333, 2.55, -11.661], [3.839, 10.525, -11.577], [2.546, 4.112, -10.032], [0.054, 3.994, -10.006], [0.076, 1.085, -9.886], [0.04, 9.018, -9.846], [2.592, 1.355, -9.825], [3.651, 6.495, -9.822], [2.555, 9.201, -9.811], [1.137, 6.422, -9.779], [3.76, 8.039, -8.21], [1.248, 8.049, -8.203], [3.788, 4.413, -8.198], [1.273, 4.416, -8.2], [2.49, 7.174, -8.19], [5.012, 7.181, -8.189], [2.549, 10.669, -8.176], [0.026, 10.658, -8.169], [2.534, 3.548, -8.148], [3.808, 0.85, -8.14], [1.293, 0.839, -8.142], [0.016, 3.568, -8.119], [1.264, 5.365, -6.957], [3.774, 5.368, -6.958], [5.032, 6.245, -6.936], [2.513, 6.247, -6.936], [2.53, 2.645, -6.935], [3.775, 8.904, -6.924], [3.797, 1.777, -6.924], [0.017, 2.651, -6.927], [1.261, 8.908, -6.917], [0.007, 9.775, -6.923], [1.272, 1.772, -6.927], [2.528, 9.781, -6.917], [1.259, 4.452, -5.681], [2.522, 3.563, -5.68], [3.779, 4.453, -5.685], [3.783, 0.889, -5.66], [3.779, 8.014, -5.655], [0.004, 3.561, -5.671], [0.0, 7.121, -5.659], [1.264, 8.004, -5.662], [2.521, 0.001, -5.657], [0.002, 10.681, -5.66], [1.263, 0.885, -5.662], [2.522, 7.12, -5.661], [1.259, 5.343, -4.41], [2.519, 2.673, -4.409], [2.519, 6.23, -4.405], [3.777, 1.777, -4.401], [-0.001, 6.228, -4.402], [3.777, 5.34, -4.413], [2.515, 9.79, -4.402], [-0.001, 2.672, -4.407], [0.004, 9.793, -4.402], [1.26, 1.78, -4.406], [3.777, 8.906, -4.396], [1.257, 8.898, -4.405], [0.0, 7.121, -3.147], [3.777, 4.451, -3.147], [0.0, 0.0, -3.147], [3.777, 8.011, -3.147], [0.0, 3.561, -3.147], [3.777, 0.89, -3.147], [2.518, 7.121, -3.147], [1.259, 4.451, -3.147], [2.518, 0.0, -3.147], [1.259, 8.011, -3.147], [2.518, 3.561, -3.147], [1.259, 0.89, -3.147], [1.259, 8.902, -1.888], [0.0, 6.231, -1.888], [1.259, 1.78, -1.888], [0.0, 9.792, -1.888], [1.259, 5.341, -1.888], [0.0, 2.67, -1.888], [3.777, 8.902, -1.888], [2.518, 6.231, -1.888], [3.777, 1.78, -1.888], [2.518, 9.792, -1.888], [3.777, 5.341, -1.888], [2.518, 2.67, -1.888], [2.518, 0.0, -0.629], [1.259, 8.011, -0.629], [2.518, 3.561, -0.629], [1.259, 0.89, -0.629], [2.518, 7.121, -0.629], [1.259, 4.451, -0.629], [0.0, 0.0, -0.629], [3.777, 8.011, -0.629], [0.0, 3.561, -0.629], [3.777, 0.89, -0.629], [0.0, 7.121, -0.629], [3.777, 4.451, -0.629], [3.777, 1.78, 0.629], [2.518, 9.792, 0.629], [3.777, 5.341, 0.629], [2.518, 2.67, 0.629], [3.777, 8.902, 0.629], [2.518, 6.231, 0.629], [1.259, 1.78, 0.629], [0.0, 9.792, 0.629], [1.259, 5.341, 0.629], [0.0, 2.67, 0.629], [1.259, 8.902, 0.629], [0.0, 6.231, 0.629], [0.0, 3.561, 1.888], [3.777, 0.89, 1.888], [0.0, 7.121, 1.888], [3.777, 4.451, 1.888], [0.0, 0.0, 1.888], [3.777, 8.011, 1.888], [2.518, 3.561, 1.888], [1.259, 0.89, 1.888], [2.518, 7.121, 1.888], [1.259, 4.451, 1.888], [2.518, 0.0, 1.888], [1.259, 8.011, 1.888], [1.259, 5.341, 3.147], [0.0, 2.67, 3.147], [1.259, 8.902, 3.147], [0.0, 6.231, 3.147], [1.259, 1.78, 3.147], [0.0, 9.792, 3.147], [3.777, 5.341, 3.147], [2.518, 2.67, 3.147], [3.777, 8.902, 3.147], [2.518, 6.231, 3.147], [3.777, 1.78, 3.147], [2.518, 9.792, 3.147], [3.774, 0.883, 4.392], [0.001, 0.006, 4.388], [2.517, -0.003, 4.393], [1.26, 0.885, 4.398], [2.521, 7.113, 4.403], [2.522, 3.56, 4.406], [5.034, 3.559, 4.403], [1.26, 4.447, 4.406], [1.263, 8.007, 4.415], [0.003, 7.115, 4.411], [3.777, 4.452, 4.405], [3.78, 8.007, 4.414], [3.776, 1.772, 5.655], [1.266, 1.776, 5.657], [2.518, 2.641, 5.655], [-0.002, 2.637, 5.653], [0.002, 9.815, 5.653], [2.521, 9.812, 5.661], [1.259, 8.946, 5.67], [1.253, 5.329, 5.69], [2.517, 6.206, 5.677], [3.779, 8.936, 5.679], [0.002, 6.212, 5.684], [3.78, 5.331, 5.69], [2.51, 7.174, 6.831], [0.003, 7.18, 6.834], [3.782, 4.362, 6.886], [1.265, 4.369, 6.899], [2.524, 3.507, 6.911], [5.04, 3.51, 6.91], [1.259, 8.01, 6.918], [0.004, 0.039, 6.922], [2.528, 0.045, 6.921], [3.773, 8.01, 6.928], [1.26, 0.901, 6.935], [3.781, 0.904, 6.942], [1.308, 9.971, 8.508], [3.82, 9.974, 8.528], [5.016, 1.896, 8.568], [2.494, 1.866, 8.579], [5.024, 4.651, 8.638], [2.522, 4.63, 8.641], [2.512, 7.558, 8.744], [5.016, 7.562, 8.747], [3.76, 6.095, 9.011], [3.748, 3.274, 10.358], [1.232, 6.042, 10.447], [1.165, 0.727, 10.475], [3.709, 8.731, 10.633], [1.225, 3.37, 11.17], [3.684, 0.702, 11.23], [1.191, 8.7, 11.286], [3.744, 6.018, 11.29], [3.723, 8.71, 13.363], [1.207, 6.025, 13.322], [3.722, 3.344, 13.288], [1.198, 0.69, 13.311], [3.721, 6.016, 14.146], [1.201, 3.357, 14.122], [3.72, 0.7, 14.134], [1.207, 8.699, 14.154], [4.98, 7.349, 15.914], [2.442, 4.682, 15.921], [4.977, 2.035, 15.923], [2.476, 10.049, 15.916], [2.46, 7.349, 15.922], [4.961, 4.674, 15.922], [2.461, 2.037, 15.914], [4.995, 10.058, 15.916], [3.739, 8.698, 17.675], [1.181, 6.016, 17.698], [3.698, 3.357, 17.718], [1.227, 0.701, 17.701], [3.693, 6.028, 18.52], [1.176, 3.356, 18.556], [3.752, 0.691, 18.526], [1.224, 8.705, 18.47]]}, "structure_relaxed_in_r2scan": {"lattice_angstrom": [[5.035, 0.0, 0.0], [0.0, 10.682, 0.0], [2.516, 3.452, 33.036]], "species": ["Zr", "Zr", "Zr", "Zr", "Si", "Si", "Si", "Si", "V", "V", "V", "V", "V", "V", "V", "V", "C", "C", "C", "C", "C", "C", "C", "C", "C", "C", "C", "C", "C", "C", "C", "C", "C", "C", "C", "C", "C", "C", "C", "C", "C", "C", "C", "C", "C", "C", "C", "C", "C", "C", "C", "C", "C", "C", "C", "C", "C", "C", "C", "C", "C", "C", "C", "C", "C", "C", "C", "C", "C", "C", "C", "C", "C", "C", "C", "C", "C", "C", "C", "C", "C", "C", "C", "C", "C", "C", "C", "C", "C", "C", "C", "C", "C", "C", "C", "C", "C", "C", "C", "C", "C", "C", "C", "C", "C", "C", "C", "C", "C", "C", "C", "C", "C", "C", "C", "C", "C", "C", "C", "C", "C", "C", "C", "C", "C", "C", "C", "C", "C", "C", "C", "C", "C", "C", "C", "C", "C", "C", "C", "C", "C", "C", "C", "C", "C", "C", "C", "C", "C", "C", "C", "C", "C", "C", "C", "C", "C", "C", "C", "C", "C", "C", "C", "C", "C", "C", "C", "C", "C", "C", "C", "C", "V", "V", "V", "V", "V", "V", "V", "V", "C", "Si", "Si", "Si", "Si", "Zr", "Zr", "Zr", "Zr", "Zr", "Zr", "Zr", "Zr", "Si", "Si", "Si", "Si", "V", "V", "V", "V", "V", "V", "V", "V", "Si", "Si", "Si", "Si", "Zr", "Zr", "Zr", "Zr"], "cartesian_positions_angstrom": [[1.238, 5.263, -12.527], [3.752, 7.964, -12.43], [3.77, 2.582, -12.464], [1.247, 10.642, -12.408], [3.757, 5.227, -11.831], [1.235, 8.021, -11.713], [1.252, 2.606, -11.637], [3.763, 10.613, -11.538], [2.507, 4.095, -10.01], [-0.008, 4.074, -10.009], [0.015, 1.262, -9.85], [-0.014, 9.147, -9.845], [2.532, 1.335, -9.834], [3.785, 6.479, -9.721], [2.504, 9.17, -9.844], [1.265, 6.516, -9.784], [3.777, 8.052, -8.223], [1.261, 8.055, -8.209], [3.776, 4.438, -8.195], [1.258, 4.43, -8.197], [2.513, 7.166, -8.163], [5.045, 7.167, -8.163], [2.522, 10.678, -8.186], [0.004, 10.676, -8.184], [2.52, 3.555, -8.136], [3.781, 0.869, -8.141], [1.265, 0.857, -8.142], [-0.002, 3.559, -8.133], [1.258, 5.366, -6.955], [3.775, 5.371, -6.952], [5.036, 6.251, -6.934], [2.515, 6.25, -6.933], [2.519, 2.655, -6.929], [3.781, 8.911, -6.918], [3.779, 1.779, -6.92], [0.002, 2.655, -6.93], [1.263, 8.916, -6.917], [0.003, 9.783, -6.93], [1.261, 1.778, -6.923], [2.524, 9.783, -6.93], [1.259, 4.451, -5.684], [2.518, 3.559, -5.668], [3.776, 4.452, -5.684], [3.774, 0.884, -5.662], [3.774, 8.007, -5.665], [0.0, 3.56, -5.67], [-0.002, 7.12, -5.657], [1.257, 8.007, -5.666], [2.515, -0.004, -5.661], [-0.004, 10.676, -5.659], [1.255, 0.883, -5.664], [2.515, 7.119, -5.656], [1.256, 5.337, -4.414], [2.514, 2.668, -4.404], [2.515, 6.226, -4.403], [3.774, 1.778, -4.407], [-0.002, 6.227, -4.404], [3.775, 5.338, -4.414], [2.515, 9.788, -4.403], [-0.003, 2.67, -4.406], [-0.001, 9.786, -4.402], [1.255, 1.777, -4.408], [3.774, 8.901, -4.405], [1.258, 8.899, -4.406], [0.0, 7.121, -3.147], [3.777, 4.451, -3.147], [0.0, 0.0, -3.147], [3.777, 8.011, -3.147], [0.0, 3.561, -3.147], [3.777, 0.89, -3.147], [2.518, 7.121, -3.147], [1.259, 4.451, -3.147], [2.518, 0.0, -3.147], [1.259, 8.011, -3.147], [2.518, 3.561, -3.147], [1.259, 0.89, -3.147], [1.259, 8.902, -1.888], [0.0, 6.231, -1.888], [1.259, 1.78, -1.888], [0.0, 9.792, -1.888], [1.259, 5.341, -1.888], [0.0, 2.67, -1.888], [3.777, 8.902, -1.888], [2.518, 6.231, -1.888], [3.777, 1.78, -1.888], [2.518, 9.792, -1.888], [3.777, 5.341, -1.888], [2.518, 2.67, -1.888], [2.518, 0.0, -0.629], [1.259, 8.011, -0.629], [2.518, 3.561, -0.629], [1.259, 0.89, -0.629], [2.518, 7.121, -0.629], [1.259, 4.451, -0.629], [0.0, 0.0, -0.629], [3.777, 8.011, -0.629], [0.0, 3.561, -0.629], [3.777, 0.89, -0.629], [0.0, 7.121, -0.629], [3.777, 4.451, -0.629], [3.777, 1.78, 0.629], [2.518, 9.792, 0.629], [3.777, 5.341, 0.629], [2.518, 2.67, 0.629], [3.777, 8.902, 0.629], [2.518, 6.231, 0.629], [1.259, 1.78, 0.629], [0.0, 9.792, 0.629], [1.259, 5.341, 0.629], [0.0, 2.67, 0.629], [1.259, 8.902, 0.629], [0.0, 6.231, 0.629], [0.0, 3.561, 1.888], [3.777, 0.89, 1.888], [0.0, 7.121, 1.888], [3.777, 4.451, 1.888], [0.0, 0.0, 1.888], [3.777, 8.011, 1.888], [2.518, 3.561, 1.888], [1.259, 0.89, 1.888], [2.518, 7.121, 1.888], [1.259, 4.451, 1.888], [2.518, 0.0, 1.888], [1.259, 8.011, 1.888], [1.259, 5.341, 3.147], [0.0, 2.67, 3.147], [1.259, 8.902, 3.147], [0.0, 6.231, 3.147], [1.259, 1.78, 3.147], [0.0, 9.792, 3.147], [3.777, 5.341, 3.147], [2.518, 2.67, 3.147], [3.777, 8.902, 3.147], [2.518, 6.231, 3.147], [3.777, 1.78, 3.147], [2.518, 9.792, 3.147], [3.776, 0.885, 4.398], [0.001, 0.004, 4.395], [2.518, 0.001, 4.396], [1.261, 0.886, 4.396], [2.512, 7.119, 4.413], [2.519, 3.555, 4.41], [5.034, 3.554, 4.411], [1.258, 4.444, 4.41], [1.255, 8.015, 4.415], [-0.003, 7.12, 4.412], [3.777, 4.446, 4.408], [3.772, 8.013, 4.416], [3.778, 1.765, 5.659], [1.26, 1.769, 5.656], [2.518, 2.634, 5.666], [0.001, 2.633, 5.667], [-0.001, 9.816, 5.659], [2.512, 9.814, 5.661], [1.254, 8.942, 5.678], [1.259, 5.33, 5.688], [2.518, 6.208, 5.685], [3.773, 8.944, 5.676], [-0.001, 6.208, 5.684], [3.777, 5.327, 5.689], [2.512, 7.172, 6.832], [0.002, 7.172, 6.833], [3.775, 4.37, 6.877], [1.256, 4.384, 6.897], [2.516, 3.515, 6.913], [5.033, 3.515, 6.913], [1.257, 8.01, 6.909], [0.013, 0.022, 6.912], [2.506, 0.022, 6.912], [3.775, 8.02, 6.914], [1.259, 0.913, 6.951], [3.776, 0.908, 6.965], [1.267, 9.97, 8.543], [3.781, 9.983, 8.449], [5.03, 1.921, 8.594], [2.508, 1.917, 8.596], [5.026, 4.66, 8.632], [2.52, 4.653, 8.633], [2.512, 7.573, 8.749], [5.026, 7.576, 8.751], [3.769, 6.102, 9.017], [3.769, 3.317, 10.358], [1.249, 6.067, 10.434], [1.239, 0.794, 10.485], [3.75, 8.772, 10.586], [1.251, 3.414, 11.206], [3.757, 0.749, 11.226], [1.232, 8.716, 11.304], [3.766, 6.056, 11.296], [3.756, 8.736, 13.344], [1.245, 6.057, 13.327], [3.763, 3.379, 13.285], [1.24, 0.718, 13.303], [3.763, 6.043, 14.15], [1.245, 3.387, 14.136], [3.757, 0.727, 14.141], [1.239, 8.729, 14.165], [5.018, 7.381, 15.908], [2.506, 4.704, 15.912], [5.018, 2.06, 15.91], [2.497, 10.083, 15.909], [2.502, 7.382, 15.907], [5.022, 4.702, 15.912], [2.5, 2.061, 15.912], [5.015, 10.081, 15.91], [3.757, 8.727, 17.651], [1.246, 6.046, 17.667], [3.762, 3.382, 17.69], [1.238, 0.73, 17.682], [3.764, 6.044, 18.497], [1.245, 3.386, 18.544], [3.755, 0.716, 18.519], [1.239, 8.738, 18.464]]}}], "notes_on_the_results": {"notes": ["the search could add or remove atoms at the chemical potentials given, as if from a reservoir, and the interface energy includes what that gained; had the two crystals been their only source, with pure elements left over, the same cells would give 4.67 J/m², or less if those elements reacted in turn"]}, "run_times": ["structure search with the learned potential PET-MAD, 4 runs (186 to 220 atoms): 1,018 to 1,888 s each on 16 vCPUs (AMD EPYC).", "r²SCAN relaxation in our DFT code, 2 runs (213 to 220 atoms): 431 to 703 s each on 16 vCPUs (Intel Xeon).", "r²SCAN single point in our DFT code (220 atoms): 1,202 s on 16 vCPUs (Intel Xeon).", "r²SCAN single point in our DFT code (213 atoms): 281 s on 16 vCPUs (Intel Xeon)."]}